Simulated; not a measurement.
{"formula": "Fe3Sb2O4Br4", "space_group": "Cmce", "property": "dielectric response", "method": {"name": "r²SCAN+U+rVV10 (U = 2.5 eV on Fe) finite displacements for the vibrations and the Born charges, by forces and Berry phases, and HSE06 perturbation theory for the electronic permittivity, at 0 K, in its magnetic order and averaged over that order's domains", "program": "dft", "known_error": "In our tests of this method on magnetic insulators in which HSE06 gave a value, most of them with a U, the electronic permittivity was typically 5% from the measured one (12 crystals, whose mean errors reached 10%), and the static one typically 7% (15, many measured at room temperature, whose mean errors reached 21%), but no tested crystal was made of layers or chains."}, "notes": ["Perturbation theory here doesn't take r²SCAN with spin, so the electronic permittivity is HSE06's, on the same structure.", "The indices and the reflectance, at normal incidence, hold well below the gap and above the vibrations, and the polarisability is by Clausius and Mossotti's relation. A single permittivity is a mean over directions, and the single index and the reflectance follow from the mean electronic permittivity. The principal indices are listed lowest first, and the birefringence is their spread.", "Tensors have x along a and y in the plane of a and b, and a Born tensor is that of the atom at its site's listed position, with a row for each direction of the field. An element's sites are numbered in the structure's order.", "The listed frequencies are harmonic, at Γ and transverse, with each degenerate set given once, and a negative one is imaginary. Stability away from Γ wasn't calculated.", "The values leave out spin–orbit coupling.", "The remaining notes are on the crystal's structure and ground state.", "In our tests on oxides, the gap in r²SCAN with a U missed measured ones by 0.5 eV on average, and was about as often too wide as too narrow.", "r²SCAN+U+rVV10 can choose the wrong magnetic order, or give one to a crystal that really has none."], "caution": "Some of these results are doubtful; see the notes after them.", "values": {"static_permittivity": 18.3, "electronic_permittivity": 4.04, "ionic_permittivity": 14.2, "refractive_index": 2.01, "principal_refractive_indices": [1.932, 2.0, 2.096], "birefringence": 0.164, "reflectance_below_the_gap": 0.113, "electronic_polarisability_Å3_per_formula_unit": 33.9, "static_permittivity_tensor": [[34.6, 0, 0], [0, 6.73, 0], [0, 0, 13.4]], "electronic_permittivity_tensor": [[4.39, 0, 0], [0, 3.73, 0], [0, 0, 4.0]], "born_charges_e": [{"site": "Fe1", "mean": 2.34, "tensor": [[3.08, 0, 0], [0, 1.6, -0.02], [0, -0.13, 2.34]]}, {"site": "Fe2", "mean": 2.4, "tensor": [[2.89, 0, 0], [0, 1.63, 0], [-0.31, 0, 2.67]]}, {"site": "Sb", "mean": 3.5, "tensor": [[3.64, 0, 0], [0, 3.4, -0.25], [0, -0.68, 3.46]]}, {"site": "O1", "mean": -2.16, "tensor": [[-2.78, 0, 0], [0, -2.15, -0.61], [0, -1.44, -1.57]]}, {"site": "O2", "mean": -2.25, "tensor": [[-2.22, 0, 0], [0, -1.26, -0.67], [0, -1.08, -3.27]]}, {"site": "Br1", "mean": -1.17, "tensor": [[-0.98, 0, 0], [0, -1.27, -0.27], [0, -0.27, -1.26]]}, {"site": "Br2", "mean": -1.48, "tensor": [[-2.09, 0, 0], [0, -1.15, 0.11], [0, 0.22, -1.21]]}], "infrared_active_frequencies_cm-1": [31, 35, 53, 53, 59, 71, 79, 85, 96, 97, 105, 114, 117, 129, 142, 148, 151, 158, 159, 169, 185, 191, 287, 298, 325, 350, 508, 531, 577, 616, 675, 681], "permittivity_that_each_adds": [0.14, 7.69, 1.57, 0.01, 0.19, 0.39, 1.26, 0.01, 0.16, 0.16, 0.35, 0.43, 0.12, 0.0, 0.04, 0.31, 0.0, 0.0, 0.0, 0.13, 0.12, 0.11, 0.01, 0.01, 0.1, 0.0, 0.2, 0.31, 0.09, 0.18, 0.09, 0.04], "other_optical_frequencies_cm-1": [-9, -7, 21, 38, 49, 51, 59, 60, 68, 77, 78, 84, 90, 93, 94, 107, 110, 112, 117, 120, 130, 131, 148, 177, 183, 205, 207, 215, 224, 258, 278, 296, 334, 478, 484, 491, 503, 514, 616, 664, 690, 742, 746], "highest_polar_longitudinal_frequency_cm-1": 709}, "structure": {"cell": {"a": 6.302, "b": 12.322, "c": 14.526}, "sites": [["Fe", "4a", 0, 0, 0], ["Fe", "8e", 0.25, 0.012, 0.25], ["Sb", "8f", 0, 0.1144, 0.4458], ["O", "8d", 0.3052, 0, 0], ["O", "8f", 0, 0.0417, 0.3262], ["Br", "8f", 0, 0.1255, 0.8395], ["Br", "8f", 0, 0.1669, 0.122]], "relaxed_in": "r²SCAN+U+rVV10 (U = 2.5 eV on Fe)", "starting_structure": "a measured one from the Crystallography Open Database"}, "ground_state": {"method": "r²SCAN+U+rVV10", "program": "dft", "energy_above_hull_meV_per_atom": 0, "magnetic_order": "antiferromagnetic"}, "notes_on_the_results": {"notes": ["Light that passes straight through the layers has indices of 2.000 and 2.096, which differ by 0.096.", "For a field straight across the layers the static permittivity is 6.73. Of the 14.2 that the ions add to the mean permittivity, 7.69 comes from the vibration at 35 cm⁻¹ (kinetic energy 77% Br and 22% Fe), 1.57 from that at 53 cm⁻¹ (41% Sb, 31% Br and 25% Fe) and 1.26 from that at 79 cm⁻¹ (74% Fe, 13% Br and 11% Sb).", "The lowest optical vibration's kinetic energy is 82% Br and 12% Fe, and the highest one's 98% O.", "The lowest frequency is too near zero to tell whether the crystal would distort, since for such a vibration a real one under 20 cm⁻¹ can't be told from an imaginary one.", "By site, the lowest vibration's kinetic energy is 79% Br2 and 12% Fe2.", "The structure's symmetry forbids piezoelectricity.", "For comparison, the crystal was relaxed again and calculated wholly in PBEsol, with a U of 3.5 eV on Fe, without dispersion forces. Its volume there is 0.5% larger. Its gap on the k-mesh is then 1.95 eV. That gives a mean electronic permittivity of 4.67 and no firm static one, with the lowest vibration at 26i cm⁻¹. That relaxation, and any run in PBEsol with phonons or Berry phases, count in this record's times, but not in its values."]}, "run_times": {"this_property": ["r²SCAN+U+rVV10 finite-difference Γ-point phonons with their ground state (26 atoms, 30 k-points, spin-polarised): 51 min on 16 vCPUs (AMD EPYC).", "r²SCAN+U+rVV10 single point with Berry-phase polarisation, 40 runs (26 atoms, 50 k-points, spin-polarised): 33 to 68 s each on 16 vCPUs, summing to 37 min.", "HSE06 single point (26 atoms, 12 k-points, spin-polarised): 14 min on 16 vCPUs (AMD EPYC).", "HSE06 DFPT permittivity and Born charges with their ground state (26 atoms, 12 k-points, further k-points of its own for the field's response, spin-polarised): 17 min on 32 vCPUs (AMD EPYC).", "PBEsol+U single point, 2 runs (26 atoms, 16 k-points, spin-polarised): 37 to 46 s each on 4 vCPUs (AMD EPYC).", "PBEsol+U search for the lowest filling of the orbitals (26 atoms, 9 k-points, spin-polarised, light settings): 2.3 min on 4 vCPUs (AMD EPYC).", "PBEsol+U relaxation, 2 runs (26 atoms, spin-polarised): 46 s (16 k-points, 10 steps) and 47 s (80 k-points, 2 steps) on 16 vCPUs (AMD EPYC).", "PBEsol+U single point with band energies, 3 runs (26 atoms, 80 k-points, spin-polarised): from 85 s (bands at 53 k-points) to 1.7 min (bands at 92 k-points) on 16 vCPUs (AMD EPYC), summing to 4.7 min.", "PBEsol+U DFPT Γ-point phonons, permittivity and Born charges with their ground state (26 atoms, 30 k-points, further k-points of its own for the field's response, spin-polarised): 10 min on 16 vCPUs (AMD EPYC).", "PBEsol+U DFPT Γ-point phonons with their ground state (26 atoms, 147 k-points, spin-polarised): 27 min on 16 vCPUs (AMD EPYC).", "Together these used 48 vCPU-hours."]}}